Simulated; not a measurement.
{"formula": "Ca3WO6", "space_group": "R-3", "property": "point defect", "of": {"defect": "interstitial H"}, "method": {"name": "HSE06 supercell at one k-point, with the atoms held where r²SCAN left them after a search in PBEsol, and corrected for its size", "program": "VASP 6.6.1, with our DFT code for the band gap and the permittivities, and pydefect 0.10.1 for the correction"}, "notes": ["Charges from +1 to −1 were calculated, in a supercell of 80 atoms whose images lie 11.0 Å apart. There, at one mean-value k-point, away from Γ, VASP relaxed twelve defect structures with PBEsol, and then, with r²SCAN, the best at each charge that the defect held. A relaxation stops, often at its first step in the second functional, once it is predicted to gain under 4 meV more in the first or 8 meV in the second, and that gain is counted. One that runs out of steps may have up to 50 meV left. The size correction (after Kumagai and Oba) uses a static permittivity of 12.3 to 14.2 by axis.", "Only its likeliest places were calculated, so a lower one may have been missed. Only the nearest neighbours are listed, so longer bonds may be left out.", "The remaining notes are on the crystal's structure and ground state.", "In a wide-gap oxide of Ti, V, Nb, Ta, Mo or W, the gap in r²SCAN is typically 0 to 15% below the measured edge of absorption, by our tests."], "caution": "Some of these results are doubtful; see the notes after them.", "values": {"host_band_gap_eV": 4.88, "stable_charges": [1, 0, -1], "transition_levels": [{"charges": "+1/0", "above_valence_band_eV": 4.11, "below_conduction_band_eV": 0.77}, {"charges": "0/-1", "above_valence_band_eV": 4.39, "below_conduction_band_eV": 0.48}]}, "structure": {"cell": {"a": 9.358, "c": 10.968}, "sites": [["Ca", "18f", 0.0415, 0.2697, 0.2057], ["W", "3a", 0, 0, 0], ["W", "3b", 0, 0, 0.5], ["O", "18f", 0.0261, 0.1773, 0.896], ["O", "18f", 0.0275, 0.1852, 0.4039]], "relaxed_in": "r²SCAN", "starting_structure": "a calculated one from the Alexandria database"}, "ground_state": {"method": "r²SCAN", "program": "our DFT code", "energy_above_hull_meV_per_atom": 0, "magnetic_order": "none"}, "notes_on_the_results": {"notes": ["VASP then ran HSE06 on three of the defect's structures and on the perfect cell, with the atoms held. Those are the states that were stable in r²SCAN or might become so, and the hybrid hasn't tested any other charge. The valence-band top is the perfect cell's highest level, moved by r²SCAN's step from its k-point to the true top, and the gap of 4.9 eV is HSE06's by our DFT code. These values leave out spin–orbit coupling, which narrows the ground state's gap by 0.07 eV.", "As the Fermi level rises through the gap, the defect's charge goes from +1 to 0, then −1. (+1/0) lies 4.11 eV above the valence-band top and 0.77 eV below the conduction-band bottom. (0/−1) lies 4.39 eV above the valence-band top and 0.48 eV below the conduction-band bottom.", "Counting from the valence-band top, the study from r²SCAN's energies, in the same gap, has (+1/0) at 3.64 eV; (0/−1) unsettled at 4.56 eV. That study's energy at a charge of 0 isn't plain r²SCAN's, whose self-interaction tends to spread a carrier. The trapped electron's energy is taken from its orbital, as calculated in the same structure without that carrier.", "At a charge of +1, it has 1 O at 0.97 Å. At a charge of 0, with one unpaired electron and 81% of the atoms' spin on one W, it has 1 O at 0.97 Å. At a charge of −1, it has 4 Ca at 2.23 to 2.32 Å and 6 O at 2.39 to 2.70 Å.", "With self-interaction taken out, the study in r²SCAN traps an electron 1.24 eV from the conduction-band bottom, at a charge of 0. Methods can differ by half an eV or more on such a carrier, even on one structure.", "In the study in r²SCAN, the last electron at a charge of −1 is bound hardly more deeply, if at all, than one that traps itself in the perfect crystal, which gains 0.63 eV with its self-interaction avoided. So it may belong or pass to the host, and that charge may not be stable. In such a compound of W, HSE06's gap may be too wide as well as too narrow, and the levels' depths err with it."], "on_the_method": {"known_error": "This sort of defect wasn't checked systematically, but donors' levels deeper than 0.1 eV were 0.3 eV from measured ones on average, and anion vacancies' 0.5 eV."}}, "run_times": {"this_property": ["Our DFT code, r²SCAN single point (20 atoms, 54 k-points): 12 s on 4 vCPUs (AMD EPYC).", "Our DFT code, HSE06 single point with band energies (20 atoms, 3×3×3 k-mesh, bands at 2 k-points): 48 s on 16 vCPUs (AMD EPYC).", "Our DFT code, r²SCAN single point with band energies (20 atoms, 81 k-points, bands at 4 k-points): 12 s on 4 vCPUs (AMD EPYC).", "Our DFT code, r²SCAN DFPT Γ-point phonons, permittivity and Born charges with their ground state (20 atoms, 54 k-points, further k-points of its own for the field's response): 42 s on 16 vCPUs (AMD EPYC).", "pydefect, finite-size charge corrections, 22 runs: 2 to 3 s each on 4 vCPUs (Intel Xeon), summing to 50 s.", "Its runs, timed or not, include those on the perfect crystal, and the semilocal search for the defect's structures."]}}